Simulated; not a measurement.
{"formula": "W2MoNiB3", "space_group": "Cmcm", "property": "relaxed structure and formation energy", "method": {"name": "r²SCAN", "program": "our DFT code", "known_error": "On alloys and other crystals with few anions or none in our tests, it missed measured formation enthalpies by 0.05 eV per atom and volumes by 1.5% on average. Its competing phases and elements may have used one too. Put on one zero, their energies agreed within 0.13 meV per atom in nine of ten, but about one magnetic run in fifty ended in another state."}, "notes": ["A learned potential took the relaxation's first steps, and DFT finished it. No distortion of lower symmetry was looked for, except any that an order of spins or orbitals brings, so the crystal may be unstable against one.", "The values with spin–orbit coupling rest on a further run, with no atom moved. All the others leave it out. In our tests on six compounds, our DFT code and VASP differed by 0.01 eV per atom on average in the coupling's effect on the formation energy.", "The hull is built from a list of measured and predicted phases of these elements, in the same method. Most of those were relaxed by a learned potential and then loosely by DFT, which in a few left the potential's cell as it was.", "In our tests the cohesive energies of 22 transition metals missed by 0.4 eV per atom on average, and a compound carries its elements' errors in proportion.", "The states at the Fermi level are averaged over about 0.1 eV.", "A label such as B1 counts that element's sites, in the structure's order.", "Our list of phases has no other structure of this formula, so none was compared."], "values": {"formation_energy_eV_per_atom": -0.467, "energy_above_hull_meV_per_atom": 8, "cohesive_energy_eV_per_atom": 6.87, "band_gap_eV": 0.0, "states_at_fermi_level_per_eV_per_atom": 0.29, "unenhanced_sommerfeld_coefficient_mJ_per_K2_per_mol_of_atoms": 0.69, "density_g_per_cm3": 12.84, "volume_Å3_per_atom": 10.25, "magnetic_order": "none", "formation_energy_with_spin_orbit_eV_per_atom": -0.455, "band_gap_with_spin_orbit_eV": 0.0, "states_at_fermi_level_with_spin_orbit_per_eV_per_atom": 0.3, "dimensions_of_bonding": 3, "is_polar": false, "nearest_neighbours_Å": {"B–B": 1.87, "Ni–B": 2.08, "W–B": 2.3, "Mo–B": 2.35}, "neighbours": {"W": "6 B at 2.30 to 2.52 Å, 3 Ni (2 at 2.66 and 1 at 2.68 Å), 3 Mo (2 at 2.84 and 1 at 2.85 Å) and 5 W (2 at 2.88, 1 at 3.05 and 2 at 3.19 Å)", "Mo": "7 B (4 at 2.35, 2 at 2.36 and 1 at 2.46 Å), 2 Ni at 2.68 Å, 6 W (4 at 2.84 and 2 at 2.85 Å) and 2 Mo at 3.19 Å", "Ni": "4 B at 2.08 Å, 6 W (4 at 2.66 and 2 at 2.68 Å) and 2 Mo at 2.68 Å", "B1": "2 B at 1.87 Å (115° apart), 4 W at 2.30 Å and 3 Mo (2 at 2.36 and 1 at 2.46 Å)", "B2": "1 B at 1.87 Å, 2 Ni at 2.08 Å, 4 W (2 at 2.32, 1 at 2.50 and 1 at 2.52 Å) and 2 Mo at 2.35 Å"}, "shortest_distances_of_other_pairs_Å": {"Ni–Ni": 3.19}, "lowest_mixture_of_other_formulas": [{"formula": "W2NiB2", "space_group": "Immm", "share_of_atoms": 0.714, "formation_energy_eV_per_atom": -0.455, "structure_is_from": "the Materials Project"}, {"formula": "MoB", "space_group": "I4_1/amd", "share_of_atoms": 0.286, "formation_energy_eV_per_atom": -0.525, "structure_is_from": "the Materials Project"}], "energy_above_that_mixture_meV_per_atom": 8}, "structure": {"cell": {"a": 3.189, "b": 8.395, "c": 10.723}, "sites": [["W", "8f", 0, 0.2877, 0.1079], ["Mo", "4c", 0, 0.0011, 0.25], ["Ni", "4a", 0, 0, 0], ["B", "4c", 0, 0.7081, 0.25], ["B", "8f", 0, 0.4122, 0.6035]], "relaxed_in": "r²SCAN", "before_relaxation": {"source": "a calculated one, made by putting other elements into a structure from the Materials Project or the Crystallography Open Database and relaxing it with the learned potential PET-OMat", "space_group": "Cmcm", "cell": {"a": 3.187, "b": 8.479, "c": 10.794}, "sites": [["W", "8f", 0, 0.2878, 0.109], ["Mo", "4c", 0, 0.002, 0.25], ["Ni", "4a", 0, 0, 0], ["B", "4c", 0, 0.7087, 0.25], ["B", "8f", 0, 0.4112, 0.6044]]}}, "notes_on_the_results": {"notes": ["The formation energy is relative to bcc W, bcc Mo, ferromagnetic fcc Ni and α-rhombohedral B.", "No lower state came from starting with parallel or opposed spins.", "Its electrons could fill whole bands, but these overlap the next by at least 1.18 eV."]}, "run_times": {"relaxation_and_ground_state": ["The learned potential PET-OMat, first guess at the structure, which DFT may not use (14 atoms): 11 s on 4 vCPUs (AMD EPYC).", "Our DFT code, r²SCAN single point, 2 runs (14 atoms): 14 s (288 k-points, light settings) and 16 s (80 k-points, spin-polarised) on 4 vCPUs (AMD EPYC).", "Our DFT code, r²SCAN single point, 9 runs: from 9 s (14 atoms, 288 k-points, spin-polarised, light settings) to 22 s (28 atoms, 144 k-points, spin-polarised, light settings) on 16 vCPUs (AMD EPYC), summing to 2.1 min.", "Our DFT code, r²SCAN relaxation (14 atoms, 288 k-points, 6 steps): 14 s on 16 vCPUs (AMD EPYC).", "Our DFT code, r²SCAN single point with band energies (14 atoms, 324 k-points, bands at 269 k-points): 13 s on 16 vCPUs (AMD EPYC).", "Our DFT code, r²SCAN single point with density of states (14 atoms, 180 k-points, 1,440-point k-mesh for the density of states): 10 s on 16 vCPUs (Intel Xeon).", "Our DFT code, r²SCAN+SOC single point with density of states (14 atoms, 180 k-points, 1,440-point k-mesh for the density of states): 34 s on 16 vCPUs (AMD EPYC).", "Together these used 55 vCPU-minutes."]}}